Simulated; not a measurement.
{"formula": "C4HF3N2O", "space_group": "P2_1/c", "property": "orbital make-up of the electronic states", "method": {"name": "r²SCAN+rVV10, with Löwdin's projections of the states", "program": "our DFT code", "known_error": "In our tests on 61 crystals, our DFT code and VASP agreed within 0.05 eV on a centre and 1 point on a share nine times in ten, but another choice of orbitals often changes a share by 10 to 60% of itself, and typically moves a centre by 0.1 eV, or by 0.3 for an early metal's d and 0.7 for a metal's p."}, "notes": ["Our DFT code projects the states on free atoms' orbitals, made orthogonal by Löwdin's method, and our own script averages over energy, so counts and shares are approximate.", "A shell's centre is the mean energy of the middle 80% of its filled states, over all its element's atoms, and its marks are the means around their 10% and 90% points. Its count includes its share of the bonds, so a formally empty shell has one too.", "Energies are from the valence-band top, and states are counted down to −12 eV. A shell may have gaps between its marks, so its centre is a mean and needn't be a level. Weight in a distant band can pull a mark far out, and the centre too.", "The shares of the highest filled and the lowest empty state are means over any states that are degenerate with them. Those within 0.3 eV can differ, since a flatter band nearby can outweigh that state.", "The rest of the states lies in shells that aren't named, such as most elements' outer s, or in no orbital, as between the atoms.", "The remaining notes are on the crystal's structure and ground state.", "In a crystal of molecules, the gap in r²SCAN+rVV10 was typically 35 to 45% narrower than by G₀W₀ in our tests."], "caution": "Some of these results are doubtful; see the notes after them.", "values": {"filled_shells": {"C 2p": {"electrons_per_atom": 2.0, "centre_eV": -6.08, "lower_mark_eV": -10.1, "upper_mark_eV": -1.1}, "H 1s": {"electrons_per_atom": 0.4, "centre_eV": -7.75, "lower_mark_eV": -9.8, "upper_mark_eV": -4.2}, "O 2p": {"electrons_per_atom": 4.7, "centre_eV": -2.77, "lower_mark_eV": -6.3, "upper_mark_eV": -0.2}, "N 2p": {"electrons_per_atom": 3.4, "centre_eV": -5.12, "lower_mark_eV": -10.7, "upper_mark_eV": -0.6}, "F 2p": {"electrons_per_atom": 5.1, "centre_eV": -6.25, "lower_mark_eV": -9.3, "upper_mark_eV": -3.5}}, "shares_within_0.3_eV_of_the_valence_band_top_percent": {"O 2p": 33, "N 2p": 32, "C 2p": 25, "F 2p": 8, "the rest": 2}, "shares_within_0.3_eV_of_the_conduction_band_bottom_percent": {"C 2p": 51, "N 2p": 37, "F 2p": 6, "O 2p": 3, "the rest": 3}, "shares_of_the_highest_filled_state_percent": {"O 2p": 33, "N 2p": 31, "C 2p": 27, "F 2p": 7, "the rest": 2}, "shares_of_the_lowest_empty_state_percent": {"C 2p": 51, "N 2p": 36, "F 2p": 6, "O 2p": 3, "the rest": 4}}, "structure": {"cell": {"a": 10.381, "b": 4.783, "c": 9.694, "beta": 99.47}, "sites": [["C", "4e", 0.1572, 0.0526, 0.4476], ["C", "4e", 0.2003, 0.2197, 0.5582], ["C", "4e", 0.2387, 0.6712, 0.9219], ["C", "4e", 0.326, 0.1733, 0.6434], ["H", "4e", 0.4793, 0.6101, 0.163], ["O", "4e", 0.3693, 0.1779, 0.2449], ["N", "4e", 0.3498, 0.726, 0.9962], ["N", "4e", 0.3909, 0.5538, 0.1033], ["F", "4e", 0.0424, 0.0898, 0.3672], ["F", "4e", 0.1279, 0.0726, 0.093], ["F", "4e", 0.1946, 0.6576, 0.3169]], "relaxed_in": "r²SCAN+rVV10", "starting_structure": "a measured one from the Crystallography Open Database"}, "ground_state": {"method": "r²SCAN+rVV10", "program": "our DFT code", "energy_above_hull_meV_per_atom": 325, "magnetic_order": "none"}, "notes_on_the_results": {"notes": ["What a shell has below the lowest energy that is counted, as in the 2s bands of N, O and F, is left out, so its count can be short. That limit may run through a band here, so the marks and centres of C 2p and N 2p may depend on it.", "The remaining notes are on the crystal's structure and ground state.", "Its volume ends 5% smaller than in the measured structure from which it began. The calculation leaves out thermal and zero-point expansion."]}, "run_times": {"this_property": ["Our DFT code, r²SCAN+rVV10 single point with density of states (44 atoms, 54 k-points, 432-point k-mesh for the density of states): 2.1 min on 16 vCPUs (Intel Xeon)."]}}